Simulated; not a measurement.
{"formula": "Cs2NaFeCl6", "space_group": "Fm-3m", "property": "the optical frequencies, with the atoms that move in each", "method": {"name": "lattice dynamics at Γ, starting from the crystal as relaxed in PBE+U (U = 3.5 eV on Fe)", "program": "our DFT code", "run_in": "PBE+U", "as_run": ["Our DFT code calculated the vibrations at Γ by perturbation theory in PBE+U, for the relaxed crystal, in its magnetic order and averaged over that order's domains."], "in_general": "The harmonic frequencies at the zone centre of the primitive cell are calculated in the ground state's own method and magnetic order, for a metal or an insulator. They leave out the longitudinal shift, anharmonicity and the rest of the zone, so they can't show that a crystal is stable. Against 15 or more crystals' measurements, r²SCAN's and HSE06's highest frequency was typically 2 or 3% off, more if soft. Our DFT code gives the force constants, or VASP the forces on displaced atoms, from which our own scripts take them. The scripts impose the crystal's symmetry and the acoustic sum rule, and find the modes."}, "structure": {"cell": {"a": 10.54}, "sites": [["Cs", "8c", 0.25, 0.25, 0.25], ["Na", "4a", 0, 0, 0], ["Fe", "4b", 0.5, 0.5, 0.5], ["Cl", "24e", 0.2695, 0, 0]], "relaxed_in": "PBE+U (U = 3.5 eV on Fe)", "starting_structure": "a measured one from the Crystallography Open Database"}, "values": {"lowest_optical_vibration_at_Γ_in_cm⁻¹": 44, "highest_vibration_at_Γ_without_the_longitudinal_shift_in_cm⁻¹": 268}, "notes_on_the_results": {"notes": ["Our DFT code calculated the vibrations at Γ by perturbation theory in PBE+U, for the relaxed crystal, in its magnetic order and averaged over that order's domains.", "Optical vibrations at Γ in cm⁻¹, each with the element that has the largest share of its kinetic energy: 44 (×3, 100% Cl), 46 (×3, 100% Cs), 57 (×3, 52% Cs), 97 (×3, 100% Cl), 113 (×3, 68% Na), 145 (×3, 100% Cl), 157 (×2, 100% Cl), 171 (×3, 50% Cl), 234 (×3, 52% Cl), 268 (100% Cl). In a polar crystal these are the transverse frequencies.", "Each element's frequency in cm⁻¹, if one of its atoms moved in every primitive cell, all in step, with the other atoms held, as a root mean square over sites and directions: Cs 44, Na 127, Fe 186 and Cl 141. The root mean square of all the frequencies at Γ, with the three acoustic ones as zero, is 132 cm⁻¹."]}, "run_times": {"this_calculation": ["Our DFT code, PBE+U DFPT Γ-point phonons with their ground state (20 atoms, 36 k-points, spin-polarised): 13 min on 16 vCPUs (Intel Xeon)."]}}